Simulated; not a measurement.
{"formula": "(NH4)2InF5", "space_group": "C2/c", "property": "refractive index and optical absorption", "method": {"name": "r²SCAN+rVV10 by independent particles, moved to HSE06's gap, without excitons, local fields, phonons or spin–orbit coupling", "program": "dft", "known_error": "In our tests on 54 crystals with direct gaps over 1.2 eV, it missed the refractive index measured below the gap by 3% on average, while Abbe numbers were about a quarter too high, and absorption near the edge was often only half the measured."}, "notes": ["Local fields would lower the index and the absorption most for light polarised perpendicular to its chains.", "The onsets rest on HSE06's gap, which is too narrow in such halides, and leave out excitons, which lower a real edge and so take back part of that error. In our tests on five, that gap lay from 1.5 eV under the measured edge of absorption to 0.3 above it.", "The remaining notes are on the crystal's structure and ground state.", "The gap in r²SCAN+rVV10 is typically 20 to 30% too narrow, by our tests."], "values": {"refractive_index_at_long_wavelengths": 1.43, "electronic_permittivity": 2.05, "refractive_index_at_589_nm": 1.44, "refractive_index_at_589_nm_by_polarisation": {"along b": 1.43, "at 12° from a": 1.44, "at 17° from c": 1.45}, "birefringence_at_long_wavelengths": 0.017, "birefringence_at_589_nm": 0.017, "abbe_number": 87, "onset_of_direct_absorption_at_1_per_μm_eV": 7.65, "onset_above_band_gap_eV": 0.39, "onset_of_direct_absorption_at_10_per_μm_eV": 8.2, "direct_absorption_at_589_nm_per_μm": 0, "efficiency_of_an_ideal_solar_cell_0.5_μm_thick_by_direct_absorption_percent": 0.0}, "structure": {"cell": {"a": 11.163, "b": 6.794, "c": 7.814, "beta": 94.56}, "sites": [["N", "8f", 0.1676, 0.4952, 0.1794], ["H", "8f", 0.1128, 0.3991, 0.2382], ["H", "8f", 0.1187, 0.4023, 0.6058], ["H", "8f", 0.2187, 0.4187, 0.0978], ["H", "8f", 0.2253, 0.4402, 0.7729], ["In", "4a", 0, 0, 0], ["F", "4e", 0, 0.8771, 0.25], ["F", "8f", 0.0654, 0.2669, 0.4244], ["F", "8f", 0.1724, 0.1026, 0.0566]], "relaxed_in": "r²SCAN+rVV10", "starting_structure": "a calculated one from the Open Quantum Materials Database"}, "ground_state": {"method": "r²SCAN+rVV10", "program": "dft", "energy_above_hull_meV_per_atom": 0, "magnetic_order": "none"}, "notes_on_the_results": {"notes": ["Every transition is moved up by 1.44 eV, which makes the least direct gap 7.46 eV, as in HSE06. The band gap in HSE06 is 7.27 eV, and without phonons nothing is absorbed between the two.", "The transition across r²SCAN+rVV10's least direct gap, at Γ, is forbidden or nearly so: its Kane energy 2|p|²/m is under 0.01 eV. The first transition at that point whose mean Kane energy is 1 eV or more lies 0.14 eV higher.", "Some polarisation reaches 1 per μm at 7.60 eV, and at 7.75 eV all of them do, a spread of 0.15 eV. The first polarisation lies at 25° from c and the last along b, 90° apart.", "Up to 14 eV, the mean ε₂, smoothed by 0.1 eV, has peaks of 0.89 at 9.0 eV, 0.90 at 10.6 eV, 0.95 at 11.6 eV and 1.5 at 12.8 eV."]}, "run_times": {"this_property": ["HSE06 single point with band energies (32 atoms, 18 k-points, bands at 5 k-points): 23 s on 16 vCPUs (Intel Xeon).", "r²SCAN+rVV10 single point with independent-particle optics (32 atoms, 60 k-points, 30-point k-mesh for the optics, 145 bands, k·p interpolation between the k-points): 32 s on 16 vCPUs (Intel Xeon).", "r²SCAN+rVV10 single point with independent-particle optics (32 atoms, 60 k-points, 1 k-point for the optics, 55 empty bands): 13 s on 16 vCPUs (Intel Xeon).", "Together these used 18 vCPU-minutes."]}}